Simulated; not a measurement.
{"formula": "LiBS2O8", "space_group": "Pc", "property": "surface energy and band edges", "of": {"face": "(0 2 1)", "terminations": ["half a plane of O, with O at 0.17 Å, O (out of 3 O) at 0.46 Å and 2 O at 0.79 Å beneath it as cut", "2 O (out of 3 O), with half a plane of O at 0.41 Å and O at 0.82 Å beneath it as cut"]}, "method": {"name": "r²SCAN on a slab, with HSE06 for the band edges that are marked so", "program": "dft", "known_error": "In our tests on ten faces, ionisation energies were on average 0.4 eV off in HSE06 and 0.8 in r²SCAN, and up to 1.1 and 1.7 too low (MgO), and seven faces' affinities 0.3 and 0.4 eV off on average, and up to 0.9 and 1.2; the surface energy is untested."}, "notes": ["The band edges are the crystal's own, and leave out the face's states in the gap, which either side may hold.", "The cut isn't flat, but goes round some atoms.", "The cut breaks 2.7 B–O (1.46 to 1.47 Å) and 2.7 Li–O (1.91 to 1.99 Å) bonds per nm², for the two new faces together.", "The slab's two sides differ, so its energy and stress are their means, and any pair of numbers is in the order of the terminations.", "The slab is bare and stoichiometric. A learned potential (PET-OMat) chose its cut and starting positions, from which r²SCAN relaxed it, with its middle held. A reconstruction may have been missed.", "The remaining notes are on the crystal's structure and ground state.", "The gap in r²SCAN is typically 20 to 30% too narrow, by our tests."], "caution": "Some of these results are doubtful; see the notes after them.", "structure": {"cell": {"a": 7.663, "b": 9.401, "c": 8.484, "beta": 92.72}, "sites": [["Li", "2a", 0, 0.1244, 0], ["Li", "2a", 0.4849, 0.3319, 0.8343], ["B", "2a", 0.4963, 0.1469, 0.3625], ["B", "2a", 0.9812, 0.3981, 0.4844], ["S", "2a", 0.3356, 0.3768, 0.4791], ["S", "2a", 0.4091, 0.0576, 0.0633], ["S", "2a", 0.8484, 0.1612, 0.345], ["S", "2a", 0.8825, 0.3887, 0.787], ["O", "2a", 0.1537, 0.4283, 0.4249], ["O", "2a", 0.2267, 0.0334, 0.0269], ["O", "2a", 0.337, 0.3234, 0.6378], ["O", "2a", 0.3569, 0.2535, 0.3618], ["O", "2a", 0.447, 0.0417, 0.241], ["O", "2a", 0.4553, 0.4888, 0.4472], ["O", "2a", 0.4813, 0.1877, 0.0062], ["O", "2a", 0.5162, 0.0706, 0.5121], ["O", "2a", 0.6611, 0.2197, 0.3347], ["O", "2a", 0.7122, 0.3375, 0.738], ["O", "2a", 0.8501, 0.0149, 0.3923], ["O", "2a", 0.8539, 0.4764, 0.3837], ["O", "2a", 0.9271, 0.1965, 0.2002], ["O", "2a", 0.9371, 0.2459, 0.4815], ["O", "2a", 0.9779, 0.4489, 0.647], ["O", "2a", 0.9967, 0.2917, 0.8718]], "relaxed_in": "r²SCAN", "starting_structure": "a calculated one from the Materials Project", "slab": {"atoms": 240, "thickness_A": 20.6, "surface_cell": {"a": 7.66, "b": 19.4, "gamma": 92.4}}}, "values": {"mean_surface_energy_J_per_m2": 0.43, "ionisation_energy_eV": [9.53, 9.38], "electron_affinity_eV": [2.23, 2.08], "ionisation_energy_hse06_eV": [10.46, 10.31], "electron_affinity_hse06_eV": [1.94, 1.78], "filled_surface_states_above_valence_top_eV": 2.41, "empty_surface_states_below_conduction_bottom_eV": 1.21, "mean_tensile_surface_stress_averaged_over_directions_N_per_m": -0.1, "outer_atoms_move_out_from_slab_middle_A": [{"O": 0.14}, {"O": {"least": -0.27, "greatest": -0.15}}]}, "ground_state": {"method": "r²SCAN", "program": "dft", "energy_above_hull_meV_per_atom": 0, "magnetic_order": "none"}, "notes_on_the_results": {"notes": ["The face's states suggest that broken B–O bonds are left dangling, and a face that rebonds can have a far lower energy and other band edges.", "The gap is wider than any in our tests, so the band edges may be off by more than in those."]}, "run_times": {"this_property": ["The learned potential PET-OMat, first guess at the structure, which DFT may not use (48 atoms): 26 s on 4 vCPUs (AMD EPYC).", "The learned potential PET-OMat, screening and relaxations of candidate slabs, 6 runs: from 15 s (at most 128 atoms) to 14 min (at most 200 atoms, 7 faces) on 16 vCPUs (AMD EPYC), summing to 43 min.", "r²SCAN single point, 21 runs: from 13 s (48 atoms, 3×3×3 k-mesh) to 14 min (240 atoms, 24 k-points, cell with vacuum) on 16 vCPUs, summing to 46 min.", "r²SCAN relaxation in a fixed cell, 6 runs (cell with vacuum): from 53 s (96 atoms, 6 k-points, 9 steps) to 5.8 min (240 atoms, 3 k-points, 15 steps) on 16 vCPUs (AMD EPYC), summing to 15 min.", "r²SCAN single point with band energies, 4 runs: from 19 s (48 atoms, 16 k-points, bands at 1 k-point) to 5.8 min (240 atoms, 6 k-points, bands at 11 k-points, cell with vacuum) on 16 vCPUs (AMD EPYC), summing to 12 min.", "r²SCAN single point with band energies (48 atoms, 12 k-points, bands at 1 k-point): 32 s on 4 vCPUs (AMD EPYC).", "HSE06 single point with band energies (48 atoms, 12 k-points, bands at 1 k-point): 55 s on 16 vCPUs (Intel Xeon).", "HSE06 single point, 3 runs (cell with vacuum): from 57 s (96 atoms, 4 k-points) to 3.0 min (144 atoms, 2 k-points) on 16 vCPUs (AMD EPYC), summing to 5.8 min.", "Together these used 33 vCPU-hours.", "These runs were for 4 cuts of its faces together."]}}